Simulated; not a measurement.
{"formula": "Ca3Pd4As4", "space_group": "Immm", "property": "vacancy", "of": {"defect": "Pd vacancy", "site": ["Pd", "4i", 0, 0, 0.2504], "charge": 0}, "method": {"name": "r²SCAN supercell, relaxed in a fixed cell", "program": "dft", "known_error": "In 25 pure metals the vacancy's energy was 0.3 eV from the measured one on average and up to 1.1 eV off; no alloy or metallic compound was checked, and of magnetic compounds only two oxides, whose O vacancies were 0.3 and 0.9 eV too high."}, "notes": ["It is in a supercell of 55 atoms that repeats every 9.3 Å.", "In the compound the chemical potential of Pd is at most its element's, and wherever it is lower, the vacancy costs less by as much.", "An element's sites are numbered in the order in which the structure lists them."], "structure": {"cell": {"a": 4.132, "b": 4.269, "c": 25.093}, "sites": [["Ca", "2a", 0, 0, 0], ["Ca", "4j", 0.5, 0, 0.3527], ["Pd", "4i", 0, 0, 0.2504], ["Pd", "4j", 0.5, 0, 0.0953], ["As", "4i", 0, 0, 0.4497], ["As", "4j", 0.5, 0, 0.1922]], "relaxed_in": "r²SCAN", "starting_structure": "a calculated one from the Alexandria database"}, "values": {"formation_energy_with_its_atom_put_in_its_element_eV": 1.0, "the_same_with_no_atom_moved_eV": 1.08, "element_as": "fcc Pd (space group Fm-3m, ferromagnetic in r²SCAN, unlike the real metal; the moments lower that metal by about 10 meV per Pd atom)", "change_of_net_moment_muB": 0.0}, "ground_state": {"method": "r²SCAN", "program": "dft", "energy_above_hull_meV_per_atom": 20, "magnetic_order": "none"}, "notes_on_the_results": {"notes": ["Of the sites that DFT relaxed, the cheapest is Pd1.", "Relaxing moves the nearest atoms: 4 As by 0.05 Å inwards on average; 4 Pd by 0.02 Å outwards.", "A learned potential (PET-OMat) gave DFT its first guesses, and found no other low minimum by pushing the atoms around this vacancy. Also relaxed: Pd2, 0.09 eV higher (its largest move is As's 0.14 Å).", "The remaining notes are on the crystal's structure and ground state.", "The crystal lies 20 meV per atom above another structure of this formula, one built by analogy with a form of Sr₃Pd₄As₄, in space group Pmmm."]}, "run_times": {"this_property": ["The learned potential PET-OMat, relaxations of a supercell with a vacancy (54 atoms, 2 defect positions): 32 s on 16 vCPUs (Intel Xeon).", "r²SCAN relaxation in a fixed cell, 3 runs (18 k-points, 4 steps): from 51 s to 97 s (both of those: 54 atoms) on 16 vCPUs, summing to 3.5 min.", "r²SCAN single point, 9 runs: from 33 s (54 atoms, 18 k-points) to 6.0 min (54 atoms, 144 k-points) on 16 vCPUs, summing to 19 min.", "r²SCAN single point (11 atoms, 90 k-points): 16 s on 4 vCPUs (Intel Xeon).", "Together these used 6.0 vCPU-hours.", "Its runs, timed or not, include those on the perfect crystal, but not any shared ones behind its element's energy."]}}